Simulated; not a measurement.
{"formula": "Ni2IrB", "space_group": "Cmcm", "property": "optical response and colour of a metal", "method": {"name": "r²SCAN", "program": "dft", "known_error": "In our tests on 21 metals, its reflectance near 633 nm missed the measured one by 4 percentage points in the median, but by 19 to 28 in copper, TiN and AuAl₂, and in an earlier test by 38 in VN."}, "notes": ["The spectrum is that of independent particles, without local fields or spin–orbit coupling. The free electrons' damping isn't calculated, but taken as 0.1 eV. The transitions between bands are smeared by 0.1 eV, and their lifetimes, which would smooth peaks and dips, are left out.", "A reflectance is a flat surface's at normal incidence, and the colour is that of its mirror reflection in daylight. They and ε are means over polarisations. The film is free-standing and has that mean ε, and the sunlight is AM1.5G. The sphere is far smaller than the wavelength, and a value for a range is a mean over photon energy.", "These are the figures of the magnetic order that is given, and can change much with that order. The plasma energy and colour can be far off if the moments are false.", "The lowest plasmon is taken as the first energy at which ε₁ rises through zero with an ε₂ under 2, or under 5 if that zero is sharp. The strongest peak of energy loss can lie far higher. Over 8 eV ε₁ often grazes zero, so the plasmon can be many eV wide, and another zero could have counted. Its energy hasn't been tested against measurement."], "caution": "The crystal's structure or ground state is in some doubt; see the notes after the results.", "structure": {"cell": {"a": 2.838, "b": 8.2, "c": 7.009}, "sites": [["Ni", "8f", 0, 0.1399, 0.0658], ["Ir", "4c", 0, 0.4226, 0.25], ["B", "4c", 0, 0.7247, 0.25]], "relaxed_in": "r²SCAN", "starting_structure": "a calculated one from the Alexandria database"}, "values": {"unscreened_plasma_energy_of_free_electrons_eV": 3.97, "least_unscreened_plasma_energy_over_polarisations_eV": 3.65, "polarisation_of_plasmon_and_onset": "along b", "lowest_plasmon_eV": 23.06, "interband_onset_eV": null, "reflectance_percent": {"450 nm": 54, "550 nm": 62, "633 nm": 66, "650 nm": 66}, "permittivity_at_633_nm": {"ε1": -9.9, "ε2": 25}, "interband_ε2": {"0.5 eV": 107, "0.75 eV": 75, "1 eV": 57, "1.25 eV": 42, "1.5 eV": 33, "2 eV": 24, "3 eV": 11, "5 eV": 7.3}, "plasmonic_quality_−ε1/ε2_at_633_nm": 0.4, "colour_CIELAB": {"L*": 83, "a*": 1, "b*": 7, "C*": 7}, "sunlight_absorbed_by_an_opaque_piece_percent": 34, "daylight_through_a_10_nm_film_percent": 22, "width_of_hyperbolic_range_eV": 0.0, "absorption_of_a_small_sphere_in_water_um2_per_um3": {"400 to 700 nm": 17, "700 to 1350 nm": 3.6}, "mean_interband_ε2_from_800_to_2500_nm": 60}, "ground_state": {"method": "r²SCAN", "program": "dft", "energy_above_hull_meV_per_atom": 38, "magnetic_order": "ferromagnetic", "kind_of_order_is_decided_in_this_method": false}, "notes_on_the_results": {"notes": ["The free electrons' plasma energy is 3.97 eV (3.9 along a, 4.3 along b and 3.7 along c). The plasmon is given for light polarised along b, where the crystal conducts best. That polarisation's ε₁ first rises through zero at 3.14 eV, but with an ε₂ of 10 that is too damped to count as a plasmon. The lowest zero that is sharp, or has little loss, is the plasmon at 23.06 eV.", "Up to 8 eV, the mean ε₂ of the transitions between bands has a local peak of 6.9 at 7.4 eV. For light polarised along b, the ε₂ of the transitions between bands is already over 1 at 0.3 eV, the lowest energy that is looked at, so no onset is given. A clear window, in which it stays under 1 just above the plasmon, is looked for only where the plasmon lies under 5 eV.", "At 633 nm, depending on the polarisation, it reflects 67% along a, 65% along b and 66% along c, a contrast of 2 points.", "The absorption of a small sphere of it in water has no strong, clear peak between 0.5 and 5 eV, but rises to 66 μm² per μm³ by 5 eV. The sphere's plasmon needs ε₁ near −3.5 and a small ε₂.", "From 3.14 eV to 5.88 eV, ε₁ is negative for one polarisation and positive for another, and that is the widest of several such stretches. But to count as hyperbolic it has to be larger in size than ε₂ in both, and no such range is 0.05 eV wide. Within that stretch it comes nearest at 4.33 eV, where ε is −2.1 + 9.2i along a, 2.1 + 9.4i along b and −0.85 + 9.2i along c.", "The remaining notes are on the crystal's structure and ground state.", "The magnetic order is undecided, since the lowest states are too close to rank with confidence. DFT often gives a metal weak moments that the real one lacks, so this one's may not be real."]}, "run_times": {"this_property": ["r²SCAN single point with independent-particle optics (8 atoms, 1,080 k-points, 540-point k-mesh for the optics, 118 bands, k·p interpolation between the k-points, spin-polarised): 65 s on 16 vCPUs (AMD EPYC)."]}}